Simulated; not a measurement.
{"formula": "Pd2PtAg", "space_group": "R-3m", "property": "optical response and colour of a metal", "method": {"name": "r²SCAN", "program": "dft", "known_error": "In our tests on 21 metals, its reflectance near 633 nm missed the measured one by 4 percentage points in the median, but by 19 to 28 in copper, TiN and AuAl₂, and in an earlier test by 38 in VN."}, "notes": ["The spectrum is that of independent particles, without local fields or spin–orbit coupling. The free electrons' damping isn't calculated, but taken as 0.1 eV. The transitions between bands are smeared by 0.1 eV, and their lifetimes, which would smooth peaks and dips, are left out.", "A reflectance is a flat surface's at normal incidence, and the colour is that of its mirror reflection in daylight. They and ε are means over polarisations. The film is free-standing and has that mean ε, and the sunlight is AM1.5G. The sphere is far smaller than the wavelength, and a value for a range is a mean over photon energy.", "r²SCAN puts the filled d bands of Ag too high, so any transitions from them begin too low, in a true metal by some tenths of an eV. These are the figures of the magnetic order that is given, and can change much with that order. The plasma energy and colour can be far off if the moments are false.", "The lowest plasmon is taken as the first energy at which ε₁ rises through zero with an ε₂ under 2, or under 5 if that zero is sharp."], "caution": "The crystal's structure or ground state is in some doubt; see the notes after the results.", "values": {"unscreened_plasma_energy_of_free_electrons_eV": 6.26, "least_unscreened_plasma_energy_over_polarisations_eV": 5.21, "polarisation_of_plasmon_and_onset": "across c", "lowest_plasmon_eV": null, "interband_onset_eV": null, "reflectance_percent": {"450 nm": 63, "550 nm": 64, "633 nm": 69, "650 nm": 69}, "permittivity_at_633_nm": {"ε1": -13, "ε2": 18}, "interband_ε2": {"0.5 eV": 88, "0.75 eV": 54, "1 eV": 34, "1.25 eV": 27, "1.5 eV": 24, "2 eV": 17, "3 eV": 11, "5 eV": 4.5}, "plasmonic_quality_−ε1/ε2_at_633_nm": 0.71, "colour_CIELAB": {"L*": 84, "a*": 2, "b*": 2, "C*": 3}, "sunlight_absorbed_by_an_opaque_piece_percent": 28, "daylight_through_a_10_nm_film_percent": 24, "width_of_hyperbolic_range_eV": 0.0, "absorption_of_a_small_sphere_in_water_um2_per_um3": {"400 to 700 nm": 17, "700 to 1350 nm": 3.5}, "mean_interband_ε2_from_800_to_2500_nm": 41}, "structure": {"cell": {"a": 2.78, "c": 27.759}, "sites": [["Pd", "6c", 0, 0, 0.2509], ["Pt", "3a", 0, 0, 0], ["Ag", "3b", 0, 0, 0.5]], "relaxed_in": "r²SCAN", "starting_structure": "a calculated one from the Alexandria database"}, "ground_state": {"method": "r²SCAN", "program": "dft", "energy_above_hull_meV_per_atom": 31, "magnetic_order": "ferromagnetic", "kind_of_order_is_decided_in_this_method": false}, "notes_on_the_results": {"notes": ["The free electrons' plasma energy is 6.26 eV (6.7 across c and 5.2 along c). The plasmon is given for light polarised across c, where the crystal conducts best. That polarisation's ε₁ first rises through zero at 7.08 eV, but with an ε₂ of 2.8 that is too damped to count as a plasmon. With such a loss a zero counts only if its width is under a fifth of its energy, and this one's width is more than that energy. That polarisation has no plasmon up to 24 eV.", "For light polarised across c, the ε₂ of the transitions between bands is already over 1 at 0.3 eV, the lowest energy that is looked at, so no onset is given.", "The absorption of a small sphere of it in water has no strong, clear peak between 0.5 and 5 eV, but rises to 109 μm² per μm³ by 5 eV. The sphere's plasmon needs ε₁ near −3.5 and a small ε₂.", "From 6.53 eV to 7.08 eV, ε₁ is negative for one polarisation and positive for another. But to count as hyperbolic it has to be larger in size than ε₂ in both, and no such range is 0.05 eV wide. Within that stretch it comes nearest at 6.76 eV, where ε is −0.26 + 2.9i across c and 0.26 + 2.8i along c.", "The remaining notes are on the crystal's structure and ground state.", "The crystal lies 31 meV per atom above another structure of this formula, one from OQMD in space group Cmmm.", "The magnetic order is undecided, since the lowest states are too close to rank with confidence. DFT often gives a metal weak moments that the real one lacks, so this one's may not be real.", "Spin–orbit coupling takes the ground state's largest spin moment from 0.25 to 0.17 μB."]}, "run_times": {"this_property": ["r²SCAN single point with independent-particle optics (4 atoms, 3,456 k-points, 75 bands, k·p interpolation between the k-points, spin-polarised): 70 s on 16 vCPUs (Intel Xeon)."]}}